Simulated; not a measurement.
{"subject": "Diffusion of Pd along the Σ13 (431)[-111] symmetric tilt boundary of Cu (fcc)", "series": ["Solutes and the host's own atoms diffusing along the Σ13 (431)[-111] symmetric tilt boundary of Cu (fcc), in which the moving element changes", "Diffusion of Pd along grain boundaries of Cu (fcc), in which the boundary changes", "Diffusion of Pd along the Σ13 (431)[-111] symmetric tilt boundary of metals, in which the host changes"], "method": "Plane-wave PAW r²SCAN, at a cutoff of 450 eV, with no spin–orbit coupling, zero-point energy, tunnelling or entropy. The periodic cell has 204 sites and one defect, 9.8 Å from its images. Its size is fixed, as are the atoms at its second boundary, 12.2 Å away. The perfect crystal's cell has 108 sites, and meshes that are about as dense. A learned potential proposed the defect's forms and the hops between them, some of several atoms at once, within about 4.5 Å of the boundary. An optimiser of ours then relaxed on r²SCAN's forces the forms that might be lowest, and the forms and saddles of the lowest routes, aiming at 0.03 eV/Å, on 4 k-points and with a Gaussian smearing of 0.25 eV. Those runs had no spin. It passed by those of the host's hops that the potential, corrected by the case's DFT results, put about 0.3 eV or more under their route's top. Hops in which atoms pass from site to site in a ring round the cell were left out. Each relaxed hop was traced from end to end, in steps that move no atom by more than about 1 Å, so a short one may have no points but its ends and its top. No frequencies were calculated. Each energy is a single point on 25 k-points, with a search for lower electronic states, extrapolated from a smearing of 0.15 eV. There the program solves a few k-points and interpolates to the rest, and the search's trials take a coarser mesh. The other methods are such single points on r²SCAN's deciding structures, on 25 k-points, scaled to their own volume of Cu: PBEsol (360 eV, lengths × 0.9964) and RPBE (360 eV, lengths × 1.0269). Lengths, charges and moments are r²SCAN's. A route is a chain of hops that carries Pd on without end, at least partly along the named direction, and its migration barrier is its highest point over that defect's lowest form. A guest and its vacancy or extra atom travel together, within about half the cell's width, so routes on which they part are left out. Each activation energy counts from the lowest state in its own cell, so where the boundary binds the mover it can have a higher one than the crystal and still carry more. An activation energy adds the cost of forming that defect from the lowest state of Pd in the same cell, with the host's atoms taken from or given to the perfect crystal.", "known_errors": "In random cases without a gap, a second search, twice as hard and on another potential, changed the easiest direction's value by 0.03 eV on average (2% of the mean value), and by over 0.1 eV in 4 of 32, and the other direction's by 0.02 eV on average (1% of the mean value), and by over 0.1 eV in 3 of 32. In tests, mostly of metals' grain boundaries, a new search in a cell of about twice the area changed the easiest direction's value by 0.15 eV on average (8% of the mean value), and by over 0.1 eV in 7 of 12, and the other direction's by 0.13 eV on average (6% of the mean value), and by over 0.1 eV in 3 of 11. One ordered boundary or interface at 0 K isn't a real one, which is more disordered and has many routes.", "lab_check": "This sort missed its lab check, of activation energies in metals. Differences between guests in one metal were off by 0.41 eV, or 148% of their measured size. Differences between metals' self-diffusion were off by 0.50 eV, or 54% of their measured size. Most guests' measurements are of the triple product, which includes segregation, and were compared with the route's top over the guest in the perfect crystal. The median of three of our higher-energy boundaries stood for a polycrystal. Each was taken in its easiest direction, though a real polycrystal needs the harder ones too.", "clean_boundary": {"method": "r²SCAN", "crystal": "fcc", "sigma": 13, "disorientation_deg": 27.8, "energy_J_m2": 0.94, "excess_volume_A": 0.28, "work_of_separation_J_m2": 2.81, "roomiest_hole_radius_A": 1.92, "roomiest_hole_radius_in_the_bulk_A": 1.79, "repeat_in_coincidence_cells": 1, "found_by": "A search of 692 trials on interatomic potentials, ranked by the learned PET-MAD, varied the grains' slide, the boundary's number of atoms and its repeat, at the crystal's composition. r²SCAN relaxed the lowest candidates, and this is the lowest of those that ended soundly, or the simplest that ties with it. Another form lies within 3% of its energy."}, "doubts": ["Some of these results are doubtful; see the notes after them."], "in_the_perfect_crystal": [{"defect": "Pd on a site", "searched": {"PET-MAD": {"starts": 5, "forms": 1}, "r²SCAN": {"forms": 1}}, "forms": [{"form": "A", "Pd": {"neighbours_A": {"Cu": [2.57, 2.57, 2.57, 2.57, 2.57, 2.57, 2.57, 2.57, 2.57, 2.57, 2.57, 2.58]}, "next_atom_beyond_those_A": 3.57, "Voronoi_volume_A3": 12.0, "from_the_nearest_Cu_site_A": 0.0, "Bader_charge_e": -0.41}, "over_the_lowest_form_eV": {"r²SCAN": 0.0}}], "lowest_form_over_the_lowest_state_of_Pd_here_eV": {"r²SCAN": 0.0, "PBEsol": 0.0, "RPBE": 0.0}}, {"defect": "Pd in place of Cu, with one Cu vacancy", "searched": {"PET-MAD": {"starts": 20, "forms": 6, "paths": 8}, "r²SCAN": {"forms": 6, "paths": 2}}, "forms": [{"form": "A", "Pd": {"neighbours_A": {"Cu": [2.53, 2.53, 2.54, 2.54, 2.56, 2.57, 2.6, 2.6, 2.6, 2.6, 2.62]}, "next_atom_beyond_those_A": 3.48, "Voronoi_volume_A3": 13.0, "from_the_nearest_Cu_site_A": 0.09, "Bader_charge_e": -0.39}, "emptiest_Cu_site_before_it_was_emptied": {"neighbours_A": {"Cu": [2.53, 2.53, 2.53, 2.53, 2.53, 2.53, 2.53, 2.53, 2.53, 2.53, 2.53, 2.53]}, "next_atom_beyond_those_A": 3.58, "Voronoi_volume_A3": 11.4}, "nearest_atom_to_that_site_now_A": 2.44, "Pd_to_that_A": 2.44, "over_the_lowest_form_eV": {"r²SCAN": 0.0}}, {"form": "B", "Pd": {"neighbours_A": {"Cu": [2.57, 2.57, 2.57, 2.57, 2.57, 2.57, 2.57, 2.58, 2.58, 2.58, 2.58, 2.58]}, "next_atom_beyond_those_A": 3.57, "Voronoi_volume_A3": 12.1, "from_the_nearest_Cu_site_A": 0.01, "Bader_charge_e": -0.41}, "emptiest_Cu_site_before_it_was_emptied": {"neighbours_A": {"Cu": [2.53, 2.53, 2.53, 2.53, 2.53, 2.53, 2.53, 2.53, 2.53, 2.53, 2.53, 2.53]}, "next_atom_beyond_those_A": 3.58, "Voronoi_volume_A3": 11.4}, "nearest_atom_to_that_site_now_A": 2.48, "Pd_to_that_A": 6.68, "over_the_lowest_form_eV": {"r²SCAN": 0.02}}, {"form": "C", "Pd": {"neighbours_A": {"Cu": [2.56, 2.56, 2.56, 2.56, 2.57, 2.57, 2.57, 2.57, 2.57, 2.57, 2.57, 2.57]}, "next_atom_beyond_those_A": 3.57, "Voronoi_volume_A3": 12.0, "from_the_nearest_Cu_site_A": 0.01, "Bader_charge_e": -0.43}, "emptiest_Cu_site_before_it_was_emptied": {"neighbours_A": {"Cu": [2.53, 2.53, 2.53, 2.53, 2.53, 2.53, 2.53, 2.53, 2.53, 2.53, 2.53, 2.53]}, "next_atom_beyond_those_A": 3.58, "Voronoi_volume_A3": 11.4}, "nearest_atom_to_that_site_now_A": 2.5, "Pd_to_that_A": 3.57, "over_the_lowest_form_eV": {"r²SCAN": 0.04}}], "lowest_form_over_the_lowest_state_of_Pd_here_eV": {"r²SCAN": 1.12, "PBEsol": 1.23, "RPBE": 0.98}, "main_hops": [{"hop": 1, "between_forms": ["A", "A"], "atoms_that_move_A": [["Pd", 2.36]], "Pd_at_the_top": {"neighbours_A": {"Cu": [2.42, 2.42, 2.42, 2.42, 2.74, 2.74, 2.74, 2.74]}, "next_atom_beyond_those_A": 3.29, "Voronoi_volume_A3": 15.0, "Bader_charge_e": -0.29}, "top_over_its_two_ends_eV": {"r²SCAN": [0.95, 0.95]}, "top_over_the_lowest_form_eV": {"r²SCAN": 0.95}}], "lowest_route_in_any_direction": {"hops_in_a_repeat": 5, "repeat_A": 2.53, "highest_hop": 1, "migration_barrier_eV": {"r²SCAN": 0.95, "PBEsol": 0.98, "RPBE": 0.84}}}, {"defect": "Pd as an interstitial, or on a site beside an interstitial Cu atom", "not_calculated": "The learned potential put this defect's forms, and any routes that it found, over 1 eV above another's."}], "at_the_boundary": [{"defect": "Pd on a site", "searched": {"PET-MAD": {"starts": 30, "forms": 14}, "r²SCAN": {"forms": 3}}, "forms": [{"form": "A", "Pd": {"height_A": 0.01, "neighbours_A": {"Cu": [2.55, 2.59, 2.61, 2.61, 2.63, 2.63, 2.67, 2.68, 2.69, 3.09, 3.11, 3.11, 3.12, 3.23, 3.24, 3.27]}, "next_atom_beyond_those_A": 4.05, "Voronoi_volume_A3": 14.3, "from_the_nearest_Cu_site_A": 0.03, "Bader_charge_e": -0.31}, "over_the_lowest_form_eV": {"r²SCAN": 0.0}}, {"form": "B", "Pd": {"height_A": 0.0, "neighbours_A": {"Cu": [2.49, 2.56, 2.61, 2.61, 2.68, 2.68, 2.68, 2.69, 2.7, 2.81, 2.82, 2.83, 2.84]}, "next_atom_beyond_those_A": 3.6, "Voronoi_volume_A3": 13.4, "from_the_nearest_Cu_site_A": 0.07, "Bader_charge_e": -0.35}, "over_the_lowest_form_eV": {"r²SCAN": 0.05}}], "lowest_form_over_the_lowest_state_of_Pd_here_eV": {"r²SCAN": 0.0, "PBEsol": 0.0, "RPBE": 0.0}}, {"defect": "Pd in place of Cu, with one Cu vacancy", "searched": {"PET-MAD": {"starts": 292, "forms": 209, "paths": 592}, "r²SCAN": {"forms": 40, "paths": 29, "further_tops_looked_at": 11}}, "forms": [{"form": "A", "Pd": {"height_A": 0.01, "neighbours_A": {"Cu": [2.52, 2.62, 2.62, 2.63, 2.69, 2.69, 2.73, 2.73, 2.8, 2.8, 3.03, 3.04, 3.06, 3.07]}, "next_atom_beyond_those_A": 3.44, "Voronoi_volume_A3": 14.3, "from_the_nearest_Cu_site_A": 0.19, "Bader_charge_e": -0.33}, "emptiest_Cu_site_before_it_was_emptied": {"height_A": 0.0, "neighbours_A": {"Cu": [2.29, 2.29, 2.42, 2.42, 2.43, 2.47, 2.49, 2.5, 2.5]}, "next_atom_beyond_those_A": 3.2, "Voronoi_volume_A3": 11.4}, "nearest_atom_to_that_site_now_A": 1.89, "Pd_to_that_A": 2.31, "over_the_lowest_form_eV": {"r²SCAN": 0.0}}, {"form": "B", "Pd": {"height_A": 0.01, "neighbours_A": {"Cu": [2.56, 2.58, 2.62, 2.62, 2.63, 2.63, 2.66, 2.69, 2.71, 3.03, 3.06, 3.09, 3.12, 3.21, 3.24, 3.3]}, "next_atom_beyond_those_A": 4.0, "Voronoi_volume_A3": 14.2, "from_the_nearest_Cu_site_A": 0.08, "Bader_charge_e": -0.31}, "emptiest_Cu_site_before_it_was_emptied": {"height_A": 0.0, "neighbours_A": {"Cu": [2.29, 2.29, 2.42, 2.42, 2.43, 2.47, 2.49, 2.5, 2.5]}, "next_atom_beyond_those_A": 3.2, "Voronoi_volume_A3": 11.4}, "nearest_atom_to_that_site_now_A": 1.86, "Pd_to_that_A": 4.17, "over_the_lowest_form_eV": {"r²SCAN": 0.03}}, {"form": "C", "Pd": {"height_A": 0.01, "neighbours_A": {"Cu": [2.55, 2.57, 2.6, 2.6, 2.61, 2.62, 2.69, 2.69, 2.7, 3.08, 3.1, 3.1, 3.12, 3.23, 3.25, 3.27]}, "next_atom_beyond_those_A": 4.02, "Voronoi_volume_A3": 14.2, "from_the_nearest_Cu_site_A": 0.07, "Bader_charge_e": -0.31}, "emptiest_Cu_site_before_it_was_emptied": {"height_A": 0.0, "neighbours_A": {"Cu": [2.29, 2.29, 2.42, 2.42, 2.43, 2.47, 2.49, 2.5, 2.5]}, "next_atom_beyond_those_A": 3.2, "Voronoi_volume_A3": 11.4}, "nearest_atom_to_that_site_now_A": 1.84, "Pd_to_that_A": 4.15, "over_the_lowest_form_eV": {"r²SCAN": 0.04}}, {"form": "D", "Pd": {"height_A": 0.0, "neighbours_A": {"Cu": [2.49, 2.61, 2.61, 2.61, 2.66, 2.66, 2.67, 2.67, 2.71, 2.81, 2.81, 2.84, 2.85]}, "next_atom_beyond_those_A": 3.58, "Voronoi_volume_A3": 13.4, "from_the_nearest_Cu_site_A": 0.06, "Bader_charge_e": -0.35}, "emptiest_Cu_site_before_it_was_emptied": {"height_A": 0.0, "neighbours_A": {"Cu": [2.29, 2.29, 2.42, 2.42, 2.43, 2.47, 2.49, 2.5, 2.5]}, "next_atom_beyond_those_A": 3.2, "Voronoi_volume_A3": 11.4}, "nearest_atom_to_that_site_now_A": 1.84, "Pd_to_that_A": 4.94, "over_the_lowest_form_eV": {"r²SCAN": 0.1}}, {"form": "E", "Pd": {"height_A": 1.4, "neighbours_A": {"Cu": [2.49, 2.55, 2.57, 2.62, 2.64, 2.64, 2.66, 2.68, 2.69, 2.71, 2.79, 3.0]}, "next_atom_beyond_those_A": 3.33, "Voronoi_volume_A3": 13.5, "from_the_nearest_Cu_site_A": 0.24, "Bader_charge_e": -0.37}, "emptiest_Cu_site_before_it_was_emptied": {"height_A": 0.0, "neighbours_A": {"Cu": [2.29, 2.29, 2.42, 2.42, 2.43, 2.47, 2.49, 2.5, 2.5]}, "next_atom_beyond_those_A": 3.2, "Voronoi_volume_A3": 11.4}, "nearest_atom_to_that_site_now_A": 1.71, "Pd_to_that_A": 3.17, "over_the_lowest_form_eV": {"r²SCAN": 0.2}}, {"form": "F", "Pd": {"height_A": 2.59, "neighbours_A": {"Cu": [2.48, 2.49, 2.53, 2.6, 2.6, 2.63, 2.64, 2.69, 2.7, 2.7, 2.75, 2.77]}, "next_atom_beyond_those_A": 3.28, "Voronoi_volume_A3": 12.9, "from_the_nearest_Cu_site_A": 0.26, "Bader_charge_e": -0.38}, "emptiest_Cu_site_before_it_was_emptied": {"height_A": 1.17, "neighbours_A": {"Cu": [2.33, 2.43, 2.43, 2.45, 2.46, 2.5, 2.54, 2.56, 2.57, 2.61, 2.64]}, "next_atom_beyond_those_A": 3.42, "Voronoi_volume_A3": 11.5}, "nearest_atom_to_that_site_now_A": 1.92, "Pd_to_that_A": 4.08, "over_the_lowest_form_eV": {"r²SCAN": 0.93}}, {"form": "G", "Pd": {"height_A": 0.0, "neighbours_A": {"Cu": [2.5, 2.51, 2.54, 2.55, 2.56, 2.57, 2.57, 2.66, 2.66, 2.73]}, "next_atom_beyond_those_A": 3.18, "Voronoi_volume_A3": 14.2, "from_the_nearest_Cu_site_A": 0.25, "Bader_charge_e": -0.39}, "emptiest_Cu_site_before_it_was_emptied": {"height_A": 0.0, "neighbours_A": {"Cu": [2.43, 2.5, 2.54, 2.54, 2.61, 2.61, 2.64, 2.64, 2.67, 2.8, 2.8, 2.89, 2.89]}, "next_atom_beyond_those_A": 3.54, "Voronoi_volume_A3": 12.8}, "nearest_atom_to_that_site_now_A": 2.22, "Pd_to_that_A": 2.26, "over_the_lowest_form_eV": {"r²SCAN": 1.31}}], "main_hops": [{"hop": 1, "between_forms": ["one that isn't listed", "one that isn't listed"], "atoms_that_move_A": [["Cu", 2.46], ["Cu", 1.82]], "Cu_at_the_top": {"height_A": 2.22, "neighbours_A": {"Cu": [2.29, 2.3, 2.37, 2.53, 2.53, 2.74, 2.78]}, "next_atom_beyond_those_A": 2.95, "Voronoi_volume_A3": 14.3, "Bader_charge_e": 0.07}, "top_over_the_lowest_form_eV": {"r²SCAN": 1.36}}, {"hop": 2, "between_forms": ["one that isn't listed", "one that isn't listed"], "atoms_that_move_A": [["Pd", 2.34], ["Cu", 2.31], ["Cu", 2.15]], "Pd_at_the_top": {"height_A": 0.45, "neighbours_A": {"Cu": [2.47, 2.49, 2.5, 2.5, 2.66, 2.7, 2.72, 2.76, 2.89, 2.99, 3.03]}, "next_atom_beyond_those_A": 3.23, "Voronoi_volume_A3": 14.3, "Bader_charge_e": -0.34}, "top_over_the_lowest_form_eV": {"r²SCAN": 1.36}}, {"hop": 3, "between_forms": ["one that isn't listed", "one that isn't listed"], "atoms_that_move_A": [["Cu", 2.29]], "Cu_at_the_top": {"height_A": 1.51, "neighbours_A": {"Cu": [2.31, 2.38, 2.46, 2.48, 2.6, 2.6, 2.61]}, "next_atom_beyond_those_A": 2.89, "Voronoi_volume_A3": 14.4, "Bader_charge_e": 0.05}, "top_over_the_lowest_form_eV": {"r²SCAN": 1.36}}, {"hop": 4, "between_forms": ["one that isn't listed", "one that isn't listed"], "atoms_that_move_A": [["Pd", 2.06]], "Pd_at_the_top": {"height_A": 1.45, "neighbours_A": {"Cu": [2.42, 2.47, 2.52, 2.56, 2.63, 2.66, 2.71, 2.74, 2.79, 3.02]}, "next_atom_beyond_those_A": 3.21, "Voronoi_volume_A3": 14.7, "Bader_charge_e": -0.33}, "top_over_the_lowest_form_eV": {"r²SCAN": 1.46}}, {"hop": 5, "between_forms": ["G", "D"], "atoms_that_move_A": [["Pd", 2.24], ["Cu", 2.19]], "Pd_at_the_top": {"height_A": 0.0, "neighbours_A": {"Cu": [2.46, 2.46, 2.49, 2.5, 2.61, 2.65, 2.74, 2.74, 2.92, 2.92]}, "next_atom_beyond_those_A": 3.28, "Voronoi_volume_A3": 14.2, "Bader_charge_e": -0.32}, "top_over_its_two_ends_eV": {"r²SCAN": [0.17, 1.38]}, "top_over_the_lowest_form_eV": {"r²SCAN": 1.48}}, {"hop": 6, "between_forms": ["one that isn't listed", "one that isn't listed"], "atoms_that_move_A": [["Pd", 2.15]], "Pd_at_the_top": {"height_A": 2.17, "neighbours_A": {"Cu": [2.41, 2.53, 2.53, 2.67, 2.68, 2.69, 2.75, 2.84, 2.87, 3.02]}, "next_atom_beyond_those_A": 3.13, "Voronoi_volume_A3": 15.5, "Bader_charge_e": -0.28}, "top_over_the_lowest_form_eV": {"r²SCAN": 1.48}}, {"hop": 7, "between_forms": ["one that isn't listed", "one that isn't listed"], "atoms_that_move_A": [["Cu", 2.28], ["Cu", 2.22]], "Cu_at_the_top": {"height_A": 0.39, "neighbours_A": {"Cu": [2.4, 2.41, 2.44, 2.44, 2.49, 2.63, 2.65, 2.9], "Pd": [2.68]}, "next_atom_beyond_those_A": 3.06, "Voronoi_volume_A3": 14.3, "Bader_charge_e": 0.06}, "top_over_the_lowest_form_eV": {"r²SCAN": 1.5}}, {"hop": 8, "between_forms": ["F", "E"], "atoms_that_move_A": [["Pd", 2.48], ["Cu", 2.48], ["Cu", 2.09], ["Cu", 1.65]], "Pd_at_the_top": {"height_A": 1.98, "neighbours_A": {"Cu": [2.43, 2.49, 2.54, 2.6, 2.6, 2.61, 2.61]}, "next_atom_beyond_those_A": 2.87, "Voronoi_volume_A3": 14.8, "Bader_charge_e": -0.31}, "top_over_its_two_ends_eV": {"r²SCAN": [0.6, 1.34]}, "top_over_the_lowest_form_eV": {"r²SCAN": 1.54}}], "lowest_route_along_[-111]": {"hops_in_a_repeat": 13, "repeat_A": {"[-111]": 6.19, "[2-57]": 0.0}, "highest_hop": 5, "migration_barrier_eV": {"r²SCAN": 1.48, "PBEsol": 1.54, "RPBE": 1.26}}, "lowest_route_along_[2-57]": {"hops_in_a_repeat": 26, "repeat_A": {"[-111]": 2.06, "[2-57]": 5.26}, "highest_hop": 8, "migration_barrier_eV": {"r²SCAN": 1.54, "PBEsol": 1.63, "RPBE": 1.33}}}, {"defect": "Pd as an interstitial, or on a site beside an interstitial Cu atom", "searched": {"PET-MAD": {"starts": 206, "forms": 45, "paths": 418}, "r²SCAN": {"forms": 19, "paths": 9, "further_tops_looked_at": 11}}, "forms": [{"form": "A", "Pd": {"height_A": 0.0, "neighbours_A": {"Cu": [2.5, 2.58, 2.62, 2.62, 2.67, 2.67, 2.68, 2.69, 2.7, 2.83, 2.84, 2.84, 2.85]}, "next_atom_beyond_those_A": 3.59, "Voronoi_volume_A3": 13.6, "from_the_nearest_Cu_site_A": 0.07, "Bader_charge_e": -0.35}, "Cu_atom_farthest_off_a_site": {"height_A": 1.12, "neighbours_A": {"Cu": [2.23, 2.31, 2.39, 2.42, 2.43, 2.44, 2.52, 2.53, 2.55, 2.7]}, "next_atom_beyond_those_A": 3.27, "Voronoi_volume_A3": 11.3, "from_the_nearest_Cu_site_A": 1.16}, "Pd_to_that_A": 4.53, "host_atoms_well_off_their_sites": 2, "over_the_lowest_form_eV": {"r²SCAN": 0.0}}, {"form": "B", "Pd": {"height_A": 0.0, "neighbours_A": {"Cu": [2.48, 2.58, 2.62, 2.63, 2.65, 2.65, 2.73, 2.73, 2.74, 2.74, 2.81, 2.82, 2.96, 2.97]}, "next_atom_beyond_those_A": 3.5, "Voronoi_volume_A3": 13.4, "from_the_nearest_Cu_site_A": 0.08, "Bader_charge_e": -0.33}, "Cu_atom_farthest_off_a_site": {"height_A": 1.12, "neighbours_A": {"Cu": [2.23, 2.31, 2.37, 2.44, 2.44, 2.45, 2.49, 2.54, 2.58], "Pd": [2.74]}, "next_atom_beyond_those_A": 3.23, "Voronoi_volume_A3": 11.4, "from_the_nearest_Cu_site_A": 1.15}, "Pd_to_that_A": 2.74, "host_atoms_well_off_their_sites": 2, "over_the_lowest_form_eV": {"r²SCAN": 0.03}}, {"form": "C", "Pd": {"height_A": 1.4, "neighbours_A": {"Cu": [2.5, 2.55, 2.58, 2.61, 2.64, 2.68, 2.7, 2.7, 2.74, 2.77, 2.81, 2.93, 2.99]}, "next_atom_beyond_those_A": 3.43, "Voronoi_volume_A3": 13.6, "from_the_nearest_Cu_site_A": 0.22, "Bader_charge_e": -0.35}, "Cu_atom_farthest_off_a_site": {"height_A": 1.13, "neighbours_A": {"Cu": [2.23, 2.3, 2.39, 2.42, 2.44, 2.46, 2.51, 2.52, 2.53, 2.81]}, "next_atom_beyond_those_A": 3.25, "Voronoi_volume_A3": 11.3, "from_the_nearest_Cu_site_A": 1.17}, "Pd_to_that_A": 4.19, "host_atoms_well_off_their_sites": 2, "over_the_lowest_form_eV": {"r²SCAN": 0.08}}, {"form": "D", "Pd": {"height_A": 1.27, "neighbours_A": {"Cu": [2.54, 2.56, 2.57, 2.57, 2.6, 2.61, 2.63, 2.66, 2.67, 2.67, 2.71, 2.76]}, "next_atom_beyond_those_A": 3.43, "Voronoi_volume_A3": 12.9, "from_the_nearest_Cu_site_A": 0.1, "Bader_charge_e": -0.39}, "Cu_atom_farthest_off_a_site": {"height_A": 1.12, "neighbours_A": {"Cu": [2.23, 2.31, 2.39, 2.42, 2.44, 2.46, 2.53, 2.53, 2.53, 2.76]}, "next_atom_beyond_those_A": 3.26, "Voronoi_volume_A3": 11.3, "from_the_nearest_Cu_site_A": 1.16}, "Pd_to_that_A": 3.69, "host_atoms_well_off_their_sites": 2, "over_the_lowest_form_eV": {"r²SCAN": 0.17}}, {"form": "E", "Pd": {"height_A": 1.04, "neighbours_A": {"Cu": [2.31, 2.42, 2.47, 2.49, 2.5, 2.55, 2.56, 2.62, 2.63, 2.72]}, "next_atom_beyond_those_A": 3.28, "Voronoi_volume_A3": 12.5, "from_the_nearest_Cu_site_A": 1.06, "Bader_charge_e": -0.41}, "Cu_atom_farthest_off_a_site": {"height_A": 1.26, "neighbours_A": {"Cu": [2.26, 2.34, 2.39, 2.42, 2.46, 2.53, 2.54, 2.6, 2.81], "Pd": [2.31]}, "next_atom_beyond_those_A": 3.16, "Voronoi_volume_A3": 11.2, "from_the_nearest_Cu_site_A": 1.31}, "Pd_to_that_A": 2.31, "host_atoms_well_off_their_sites": 1, "over_the_lowest_form_eV": {"r²SCAN": 0.6}}], "lowest_form_over_the_lowest_state_of_Pd_here_eV": {"PBEsol": 0.17, "RPBE": 0.15}, "main_hops": [{"hop": 1, "between_forms": ["D", "E"], "atoms_that_move_A": [["Cu", 2.41], ["Cu", 2.22], ["Pd", 2.18], ["Cu", 1.19], ["Cu", 0.98]], "Pd_at_the_top": {"height_A": 1.18, "neighbours_A": {"Cu": [2.36, 2.37, 2.48, 2.58, 2.58, 2.59, 2.62, 2.64, 2.81]}, "next_atom_beyond_those_A": 2.95, "Voronoi_volume_A3": 13.3, "Bader_charge_e": -0.37}, "top_over_its_two_ends_eV": {"r²SCAN": [1.42, 1.0]}, "top_over_the_lowest_form_eV": {"r²SCAN": 1.59}}], "lowest_route_along_[-111]": {"hops_in_a_repeat": 8, "repeat_A": {"[-111]": 2.06, "[2-57]": 5.26}, "highest_hop": 1, "migration_barrier_eV": {"r²SCAN": 1.59, "PBEsol": 1.69, "RPBE": 1.36}}, "lowest_route_along_[2-57]": {"hops_in_a_repeat": 8, "repeat_A": {"[-111]": 2.06, "[2-57]": 5.26}, "highest_hop": 1, "migration_barrier_eV": {"r²SCAN": 1.59, "PBEsol": 1.69, "RPBE": 1.36}}}], "result": {"in the perfect crystal": {"carried_in_r²SCAN_by": "Pd in place of Cu, with one Cu vacancy", "activation_energy_eV": {"r²SCAN": 2.07, "PBEsol": 2.2, "RPBE": 1.82}}, "along [-111]": {"carried_in_r²SCAN_by": "Pd in place of Cu, with one Cu vacancy", "activation_energy_eV": {"r²SCAN": 1.61, "PBEsol": 1.7, "RPBE": 1.37}}, "along [2-57]": {"carried_in_r²SCAN_by": "Pd in place of Cu, with one Cu vacancy", "activation_energy_eV": {"r²SCAN": 1.67, "PBEsol": 1.78, "RPBE": 1.44}}, "segregation_energy_eV_negative_if_bound": {"r²SCAN": -0.33, "PBEsol": -0.31, "RPBE": -0.23}, "easiest_top_over_the_lowest_state_in_the_perfect_crystal_eV": {"r²SCAN": 1.28, "PBEsol": 1.39, "RPBE": 1.14}, "easiest_direction_less_the_perfect_crystal_eV": {"r²SCAN": -0.46, "PBEsol": -0.51, "RPBE": -0.45}, "agreement": "The methods agree on the sign. In r²SCAN, PBEsol and RPBE the activation energy is lower along the boundary. They span 0.06 eV, or 12% of the largest.", "with_the_segregation_energy_counted": {"about": "That difference plus the segregation energy is the change in the activation energy of the flux of Pd, while it's dilute and in equilibrium with the perfect crystal. A strongly bound one soon fills its sites, and then gains less.", "easiest_direction_less_the_perfect_crystal_eV": {"r²SCAN": -0.79, "PBEsol": -0.82, "RPBE": -0.68}, "agreement": "The methods agree on the sign. In r²SCAN, PBEsol and RPBE that flux has a lower activation energy along the boundary. They span 0.14 eV, or 17% of the largest."}, "log10_rates": {"about": "The common logarithm of (kT/h) exp(−E/kT), per second, with that activation energy as E. The prefactor is assumed, and entropies and correlation are left out, so it may be off by a few powers of ten.", "at_100_C": {"easiest direction": {"r²SCAN": -8.9, "PBEsol": -10.1, "RPBE": -5.6, "spread": 4.5}, "perfect crystal": {"r²SCAN": -15.1, "PBEsol": -16.8, "RPBE": -11.7, "spread": 5.1}}, "at_400_C": {"easiest direction": {"r²SCAN": 1.1, "PBEsol": 0.4, "RPBE": 2.9, "spread": 2.5}, "perfect crystal": {"r²SCAN": -2.4, "PBEsol": -3.3, "RPBE": -0.5, "spread": 2.8}}}}, "structures": {"of": "Pd in place of Cu, with one Cu vacancy, at the boundary, relaxed in r²SCAN", "cell_A": [[8.2576, 5.2632, 0.0], [-2.0644, 10.5264, 0.0], [0.0, 0.0, 24.3957]], "boundary_at_z_A": 12.2, "symbols": "Cu Cu Cu Cu Cu Cu Cu Cu Cu Cu Cu Cu Cu Cu Cu Cu Cu Cu Cu Cu Cu Cu Cu Cu Cu Cu Cu Cu Cu Cu Cu Cu Cu Cu Cu Cu Cu Cu Cu Cu Cu Cu Cu Cu Cu Cu Cu Cu Cu Cu Cu Cu Cu Cu Cu Cu Cu Cu Cu Cu Cu Cu Cu Cu Cu Cu Cu Cu Cu Cu Cu Cu Cu Cu Cu Cu Cu Cu Cu Cu Cu Cu Cu Cu Cu Cu Cu Cu Cu Cu Cu Cu Cu Cu Cu Cu Cu Cu Cu Cu Cu Cu Cu Cu Cu Cu Cu Cu Cu Cu Cu Cu Cu Cu Cu Cu Cu Cu Cu Cu Cu Cu Cu Cu Cu Cu Cu Cu Cu Cu Cu Cu Cu Cu Cu Cu Cu Cu Cu Cu Cu Cu Cu Cu Cu Cu Cu Cu Cu Cu Cu Cu Cu Cu Cu Cu Cu Cu Cu Cu Cu Cu Cu Cu Cu Cu Cu Cu Cu Cu Cu Cu Cu Cu Cu Cu Cu Cu Cu Cu Cu Cu Cu Cu Cu Cu Cu Cu Cu Cu Cu Cu Cu Cu Cu Cu Cu Cu Cu Cu Cu Cu Pd", "lowest_form_A": [[6.18, 1.46, 0.0], [4.1, 2.84, 0.0], [1.8, 4.2, 0.0], [1.98, 0.0, 0.0], [4.14, 0.5, 1.17], [2.09, 2.03, 1.32], [6.15, 3.35, 1.59], [6.15, 3.35, 22.8], [2.09, 2.03, 23.08], [4.14, 0.5, 23.23], [8.25, 6.72, 0.0], [6.16, 8.1, 0.0], [3.86, 9.46, 0.0], [4.05, 5.27, 0.0], [6.21, 5.77, 1.17], [4.15, 7.3, 1.32], [8.21, 8.61, 1.59], [8.21, 8.61, 22.8], [4.15, 7.3, 23.08], [6.21, 5.77, 23.23], [10.31, 11.99, 0.0], [8.23, 13.37, 0.0], [5.92, 14.73, 0.0], [6.11, 10.53, 0.0], [8.27, 11.03, 1.17], [6.22, 12.56, 1.32], [10.28, 13.88, 1.59], [10.28, 13.88, 22.8], [6.22, 12.56, 23.08], [8.27, 11.03, 23.23], [4.13, 4.71, 2.22], [6.24, 0.91, 2.4], [4.14, 2.34, 2.76], [2.03, 3.76, 3.09], [6.21, 5.16, 3.53], [2.08, 1.34, 3.81], [6.19, 2.74, 4.15], [4.12, 4.15, 4.59], [6.2, 0.32, 4.87], [4.13, 1.74, 5.23], [2.05, 3.14, 5.59], [6.18, 4.56, 5.98], [2.06, 0.72, 6.27], [6.19, 2.15, 6.66], [4.12, 3.56, 7.02], [2.05, 4.96, 7.36], [4.13, 1.14, 7.64], [2.05, 2.53, 8.09], [6.17, 3.97, 8.48], [2.03, 0.12, 8.69], [6.21, 1.54, 9.17], [4.1, 2.94, 9.48], [2.0, 4.37, 9.81], [4.1, 0.56, 9.98], [2.08, 1.92, 10.63], [6.14, 3.31, 10.94], [4.09, 4.78, 11.06], [2.04, 3.84, 12.2], [4.13, 2.45, 12.2], [6.43, 1.1, 12.2], [4.09, 4.78, 13.34], [6.14, 3.31, 13.46], [2.08, 1.92, 13.76], [4.1, 0.56, 14.41], [2.0, 4.37, 14.58], [4.1, 2.94, 14.92], [6.21, 1.54, 15.23], [2.03, 0.11, 15.71], [6.16, 3.97, 15.92], [2.04, 2.53, 16.31], [4.12, 1.14, 16.75], [2.05, 4.96, 17.04], [4.11, 3.56, 17.37], [6.19, 2.15, 17.74], [2.06, 0.72, 18.12], [6.18, 4.56, 18.42], [2.05, 3.14, 18.8], [4.13, 1.74, 19.17], [6.2, 0.32, 19.52], [4.11, 4.15, 19.81], [6.19, 2.74, 20.24], [2.08, 1.34, 20.58], [6.21, 5.16, 20.86], [2.03, 3.76, 21.31], [4.14, 2.34, 21.63], [6.24, 0.91, 22.0], [4.13, 4.71, 22.17], [6.19, 9.96, 2.22], [8.31, 6.17, 2.4], [6.2, 7.6, 2.77], [4.09, 9.02, 3.08], [8.27, 10.41, 3.52], [4.14, 6.61, 3.83], [8.25, 7.99, 4.16], [6.17, 9.4, 4.58], [8.26, 5.57, 4.87], [6.2, 6.98, 5.26], [4.11, 8.41, 5.58], [8.25, 9.8, 5.95], [4.13, 5.99, 6.3], [8.25, 7.37, 6.67], [6.16, 8.79, 7.02], [4.1, 10.24, 7.34], [6.2, 6.38, 7.76], [4.11, 7.81, 8.07], [8.21, 9.18, 8.41], [4.14, 5.4, 8.75], [8.26, 6.75, 9.2], [6.15, 8.15, 9.5], [4.05, 9.64, 9.81], [6.25, 5.81, 10.39], [4.14, 7.19, 10.62], [8.2, 8.54, 10.88], [6.14, 10.04, 11.03], [8.3, 10.56, 12.2], [4.1, 9.1, 12.2], [6.14, 7.68, 12.2], [6.14, 10.04, 13.36], [8.2, 8.54, 13.51], [4.14, 7.19, 13.78], [6.26, 5.81, 14.0], [4.05, 9.64, 14.59], [6.15, 8.15, 14.9], [8.26, 6.74, 15.19], [4.14, 5.4, 15.65], [8.21, 9.17, 15.99], [4.11, 7.81, 16.32], [6.2, 6.37, 16.64], [4.1, 10.24, 17.05], [6.16, 8.79, 17.38], [8.25, 7.37, 17.73], [4.13, 5.99, 18.09], [8.24, 9.8, 18.44], [4.11, 8.41, 18.81], [6.2, 6.98, 19.13], [8.26, 5.57, 19.52], [6.17, 9.4, 19.82], [8.25, 7.99, 20.24], [4.14, 6.61, 20.57], [8.27, 10.41, 20.87], [4.09, 9.02, 21.32], [6.2, 7.6, 21.62], [8.31, 6.17, 22.0], [6.19, 9.96, 22.18], [8.26, 15.23, 2.22], [10.37, 11.43, 2.4], [8.27, 12.86, 2.76], [6.15, 14.29, 3.08], [10.34, 15.68, 3.52], [6.21, 11.86, 3.81], [10.32, 13.26, 4.14], [8.24, 14.66, 4.57], [10.33, 10.83, 4.88], [8.26, 12.25, 5.22], [6.17, 13.66, 5.58], [10.31, 15.08, 5.94], [6.18, 11.24, 6.27], [10.32, 12.66, 6.63], [8.23, 14.06, 6.99], [6.17, 15.48, 7.35], [8.26, 11.65, 7.63], [6.18, 13.06, 8.07], [10.28, 14.46, 8.39], [6.15, 10.64, 8.69], [10.34, 12.04, 9.13], [8.23, 13.45, 9.44], [6.14, 14.88, 9.82], [8.24, 11.08, 9.98], [6.22, 12.44, 10.6], [10.27, 13.77, 10.88], [8.22, 15.28, 11.03], [10.37, 15.81, 12.2], [6.15, 14.29, 12.2], [8.27, 12.97, 12.2], [10.56, 11.61, 12.2], [8.22, 15.28, 13.37], [10.27, 13.77, 13.52], [6.22, 12.44, 13.79], [8.23, 11.08, 14.42], [6.14, 14.87, 14.58], [8.23, 13.45, 14.96], [10.34, 12.04, 15.27], [6.15, 10.63, 15.71], [10.28, 14.46, 16.0], [6.17, 13.06, 16.33], [8.26, 11.65, 16.76], [6.17, 15.48, 17.05], [8.23, 14.06, 17.41], [10.32, 12.66, 17.76], [6.18, 11.24, 18.13], [10.31, 15.08, 18.45], [6.17, 13.66, 18.82], [8.26, 12.25, 19.18], [10.33, 10.84, 19.51], [8.24, 14.66, 19.83], [10.32, 13.26, 20.25], [6.21, 11.86, 20.59], [10.34, 15.68, 20.88], [6.15, 14.29, 21.32], [8.27, 12.86, 21.64], [10.37, 11.43, 22.0], [8.26, 15.23, 22.18], [8.35, 6.28, 12.19]], "top_of_the_easiest_route_A": [[6.18, 1.46, 0.0], [4.1, 2.84, 0.0], [1.8, 4.2, 0.0], [1.98, 0.0, 0.0], [4.14, 0.5, 1.17], [2.09, 2.03, 1.32], [6.15, 3.35, 1.59], [6.15, 3.35, 22.8], [2.09, 2.03, 23.08], [4.14, 0.5, 23.23], [8.25, 6.72, 0.0], [6.16, 8.1, 0.0], [3.86, 9.46, 0.0], [4.05, 5.27, 0.0], [6.21, 5.77, 1.17], [4.15, 7.3, 1.32], [8.21, 8.61, 1.59], [8.21, 8.61, 22.8], [4.15, 7.3, 23.08], [6.21, 5.77, 23.23], [10.31, 11.99, 0.0], [8.23, 13.37, 0.0], [5.92, 14.73, 0.0], [6.11, 10.53, 0.0], [8.27, 11.03, 1.17], [6.22, 12.56, 1.32], [10.28, 13.88, 1.59], [10.28, 13.88, 22.8], [6.22, 12.56, 23.08], [8.27, 11.03, 23.23], [4.13, 4.7, 2.21], [6.24, 0.9, 2.4], [4.14, 2.34, 2.75], [2.03, 3.76, 3.07], [6.21, 5.15, 3.51], [2.08, 1.34, 3.8], [6.19, 2.73, 4.13], [4.12, 4.13, 4.57], [6.21, 0.31, 4.87], [4.14, 1.72, 5.21], [2.06, 3.14, 5.57], [6.18, 4.55, 5.93], [2.06, 0.71, 6.25], [6.2, 2.14, 6.62], [4.12, 3.54, 7.0], [2.06, 4.96, 7.37], [4.13, 1.13, 7.62], [2.06, 2.53, 8.03], [6.15, 3.94, 8.42], [2.02, 0.04, 8.65], [6.2, 1.54, 9.1], [4.08, 2.94, 9.49], [2.04, 4.32, 9.92], [4.13, 0.5, 9.93], [2.01, 1.77, 10.4], [6.09, 3.18, 10.92], [4.22, 4.95, 11.02], [6.42, 5.2, 12.2], [6.48, 1.02, 12.2], [4.22, 4.95, 13.38], [6.09, 3.18, 13.47], [2.0, 1.77, 14.0], [4.13, 0.5, 14.47], [2.04, 4.32, 14.48], [4.08, 2.94, 14.9], [6.2, 1.54, 15.3], [2.02, 0.04, 15.75], [6.15, 3.94, 15.97], [2.06, 2.53, 16.37], [4.13, 1.13, 16.78], [2.06, 4.96, 17.02], [4.12, 3.54, 17.4], [6.2, 2.14, 17.77], [2.06, 0.71, 18.14], [6.18, 4.55, 18.46], [2.06, 3.14, 18.83], [4.14, 1.72, 19.18], [6.21, 0.31, 19.53], [4.12, 4.13, 19.83], [6.19, 2.73, 20.26], [2.08, 1.34, 20.59], [6.21, 5.15, 20.88], [2.03, 3.76, 21.33], [4.14, 2.34, 21.64], [6.24, 0.9, 22.0], [4.13, 4.7, 22.18], [6.2, 9.97, 2.22], [8.31, 6.17, 2.39], [6.2, 7.6, 2.75], [4.1, 9.02, 3.08], [8.28, 10.42, 3.52], [4.15, 6.6, 3.8], [8.26, 8.0, 4.14], [6.19, 9.41, 4.57], [8.26, 5.57, 4.86], [6.2, 6.99, 5.21], [4.12, 8.4, 5.57], [8.27, 9.82, 5.96], [4.12, 5.98, 6.25], [8.26, 7.4, 6.61], [6.2, 8.82, 6.98], [4.12, 10.23, 7.33], [6.18, 6.39, 7.62], [4.12, 7.81, 8.03], [8.28, 9.21, 8.43], [4.11, 5.4, 8.68], [8.26, 6.76, 9.04], [6.22, 8.23, 9.39], [4.12, 9.69, 9.78], [6.22, 5.89, 10.0], [4.22, 7.32, 10.5], [8.22, 8.43, 10.9], [6.21, 9.98, 11.05], [9.28, 10.19, 12.2], [4.11, 9.11, 12.2], [6.2, 7.64, 12.19], [8.6, 6.28, 12.19], [6.21, 9.98, 13.35], [8.22, 8.43, 13.49], [4.22, 7.32, 13.9], [6.22, 5.89, 14.4], [4.12, 9.69, 14.61], [6.22, 8.23, 15.01], [8.26, 6.76, 15.36], [4.11, 5.4, 15.72], [8.28, 9.21, 15.96], [4.12, 7.81, 16.36], [6.18, 6.39, 16.78], [4.12, 10.23, 17.07], [6.19, 8.82, 17.42], [8.26, 7.4, 17.79], [4.12, 5.98, 18.14], [8.27, 9.82, 18.44], [4.12, 8.4, 18.83], [6.2, 6.99, 19.19], [8.26, 5.58, 19.54], [6.19, 9.41, 19.83], [8.26, 8.0, 20.26], [4.14, 6.6, 20.59], [8.28, 10.42, 20.88], [4.09, 9.02, 21.32], [6.2, 7.6, 21.64], [8.31, 6.17, 22.0], [6.2, 9.97, 22.18], [8.26, 15.23, 2.22], [10.37, 11.43, 2.39], [8.27, 12.86, 2.76], [6.16, 14.29, 3.07], [10.34, 15.67, 3.52], [6.21, 11.87, 3.81], [10.32, 13.25, 4.15], [8.24, 14.66, 4.57], [10.34, 10.83, 4.87], [8.27, 12.24, 5.23], [6.18, 13.67, 5.56], [10.32, 15.06, 5.94], [6.2, 11.26, 6.28], [10.32, 12.63, 6.65], [8.24, 14.03, 6.98], [6.16, 15.47, 7.32], [8.28, 11.64, 7.72], [6.18, 13.08, 8.06], [10.3, 14.41, 8.39], [6.2, 10.66, 8.7], [10.35, 12.02, 9.24], [8.23, 13.4, 9.49], [6.11, 14.89, 9.84], [8.26, 11.03, 10.19], [6.18, 12.4, 10.57], [10.3, 13.94, 10.91], [8.23, 15.23, 11.04], [10.08, 16.48, 12.2], [6.25, 14.2, 12.2], [8.35, 12.73, 12.2], [10.87, 11.9, 12.2], [8.23, 15.23, 13.36], [10.3, 13.94, 13.48], [6.18, 12.4, 13.83], [8.26, 11.03, 14.21], [6.1, 14.89, 14.56], [8.23, 13.39, 14.9], [10.34, 12.02, 15.16], [6.2, 10.66, 15.7], [10.3, 14.41, 16.01], [6.18, 13.08, 16.34], [8.28, 11.64, 16.68], [6.16, 15.47, 17.08], [8.24, 14.03, 17.41], [10.32, 12.63, 17.75], [6.2, 11.26, 18.12], [10.31, 15.06, 18.45], [6.18, 13.67, 18.84], [8.27, 12.24, 19.16], [10.34, 10.83, 19.53], [8.24, 14.66, 19.83], [10.32, 13.25, 20.25], [6.22, 11.87, 20.59], [10.34, 15.67, 20.88], [6.16, 14.29, 21.33], [8.27, 12.86, 21.64], [10.37, 11.43, 22.0], [8.26, 15.23, 22.18], [2.98, 3.13, 12.2]]}, "notes_on_the_results": {"doubts": ["For Pd in place of Cu, with one Cu vacancy, at the boundary: its highest hop along [2-57] moves 4 atoms at once, by 8.7 Å in all, in a cell only 9.8 Å wide, so its barrier may depend on that width.", "For Pd as an interstitial, or on a site beside an interstitial Cu atom, at the boundary: in this narrow cell it can travel through its periodic image, by a closed row of displaced atoms or by leaving a part of itself behind, which is no lone defect's route. Such forms, and the hops whose proposed paths do so, were set aside. ", "For Pd as an interstitial, or on a site beside an interstitial Cu atom, at the boundary: its highest hop along [-111] moves 5 atoms at once, by 9.0 Å in all, in a cell only 9.8 Å wide, so its barrier may depend on that width.", "For Pd as an interstitial, or on a site beside an interstitial Cu atom, at the boundary: its highest hop along [2-57] moves 5 atoms at once, by 9.0 Å in all, in a cell only 9.8 Å wide, so its barrier may depend on that width."]}, "run_times": ["search for forms and paths on the learned potential PET-MAD, 24 runs (107 to 205 atoms): 1 to 4,101 s each on 8 vCPUs (AMD EPYC, AMD EPYC 9755, Intel Xeon).", "search for forms and paths on the learned potential PET-MAD, 3 runs (203 to 205 atoms): 1,464 to 7,890 s each on 16 vCPUs (AMD EPYC 9755, Intel Xeon 6975P-C).", "force constants on the learned potential PET-MAD, from which DFT's optimiser starts, 37 runs (203 to 205 atoms): 82 to 754 s each on 8 vCPUs (AMD EPYC 9755).", "r²SCAN relaxations of forms, paths and saddles in the DFT code, 44 runs (203 to 205 atoms): 9 to 356 s each on one H100.", "r²SCAN single point, with a search for lower electronic states, in the DFT code, 28 runs (107 to 205 atoms): 32 to 59 s each on one H100.", "PBEsol stresses of the perfect crystal, for its lattice, in the DFT code (1 atoms): 4 s on 16 vCPUs (AMD EPYC).", "PBEsol single point, with a search for lower electronic states, in the DFT code, 10 runs (203 to 205 atoms): 29 to 35 s each on one H100.", "RPBE stresses of the perfect crystal, for its lattice, in the DFT code (1 atoms): 5 s on 16 vCPUs (AMD EPYC).", "RPBE single point, with a search for lower electronic states, in the DFT code, 10 runs (203 to 205 atoms): 32 to 56 s each on one H100.", "r²SCAN single point, with a search for lower electronic states, in the DFT code (204 atoms): 58 s on one H200.", "PBEsol single point, with a search for lower electronic states, in the DFT code (204 atoms): 28 s on one H200.", "RPBE single point, with a search for lower electronic states, in the DFT code (204 atoms): 30 s on one H200.", "r²SCAN relaxations of forms, paths and saddles in the DFT code, 8 runs (107 to 108 atoms): 165 to 440 s each on 8 vCPUs (AMD EPYC, AMD EPYC 9755).", "PBEsol single point, with a search for lower electronic states, in the DFT code, 5 runs (107 to 108 atoms): 311 to 649 s each on 8 vCPUs (AMD EPYC, AMD EPYC 9755).", "RPBE single point, with a search for lower electronic states, in the DFT code, 5 runs (107 to 108 atoms): 339 to 712 s each on 8 vCPUs (AMD EPYC, AMD EPYC 9755).", "r²SCAN single point, with a search for lower electronic states, in the DFT code (108 atoms): 371 s on 16 vCPUs (AMD EPYC)."]}